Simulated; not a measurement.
{"formula": "Co(C7H7ON)2(SCN)2", "space_group": "P-1", "property": "a calculation that gave no result", "of": {"calculation": "the phonons' Boltzmann equation", "settings": {"functional": "r2SCAN", "temperature": 300, "grain": 100}}, "method": {"name": "the phonons' Boltzmann equation, for the crystal as relaxed in r²SCAN+rVV10", "program": "dft"}, "notes": ["The remaining notes are on the crystal's structure and ground state.", "Without a U, the gap in r²SCAN+rVV10 of a compound with moments on an open d shell can be several times too narrow.", "r²SCAN+rVV10 can choose the wrong magnetic order, or give one to a crystal that really has none."], "caution": "The crystal's structure or ground state is in some doubt; see the notes after the results.", "structure": {"cell": {"a": 5.568, "b": 8.272, "c": 10.01, "alpha": 79.19, "beta": 85.57, "gamma": 67.53}, "sites": [["Co", "1a", 0, 0, 0], ["C", "2i", 0.0102, 0.5113, 0.7586], ["C", "2i", 0.057, 0.3574, 0.8539], ["C", "2i", 0.1039, 0.1594, 0.4536], ["C", "2i", 0.1845, 0.4402, 0.3373], ["C", "2i", 0.2495, 0.2792, 0.4471], ["C", "2i", 0.2639, 0.7011, 0.2338], ["C", "2i", 0.3241, 0.5494, 0.3308], ["C", "2i", 0.5833, 0.9001, 0.8724], ["O", "2i", 0.4183, 0.2507, 0.5289], ["N", "2i", 0.0753, 0.7492, 0.1418], ["N", "2i", 0.243, 0.0644, 0.1008], ["H", "2i", 0.1065, 0.7675, 0.5447], ["H", "2i", 0.1257, 0.5904, 0.7613], ["H", "2i", 0.1482, 0.0954, 0.3636], ["H", "2i", 0.163, 0.0583, 0.5443], ["H", "2i", 0.207, 0.3172, 0.9294], ["H", "2i", 0.3675, 0.7889, 0.23], ["H", "2i", 0.4791, 0.518, 0.4014], ["S", "2i", 0.3439, 0.8476, 0.8386]], "relaxed_in": "r²SCAN+rVV10", "starting_structure": "a measured one from the Crystallography Open Database"}, "ground_state": {"method": "r²SCAN+rVV10", "program": "dft", "energy_above_hull_meV_per_atom": 253, "magnetic_order": "antiferromagnetic", "kind_of_order_is_decided_in_this_method": false}, "notes_on_the_results": {"notes": ["The script that sets up and analyses its runs stopped with an error, which tells nothing about the crystal or the program.", "The remaining notes are on the crystal's structure and ground state.", "The crystal's relaxation moved far from the starting structure.", "Its volume ends 9% smaller than in the measured structure from which it began. The calculation leaves out thermal and zero-point expansion.", "An atom of Co has a shortest bond of 2.02 Å, against 2.22 in the starting structure.", "With one of its ions in another spin state, the crystal lies about as low, and the real one may be in that state. With one of its ions in another spin state, the crystal lies lower than in the state to which the values belong."]}, "run_times": {"this_calculation": ["PBEsol+U single point, 2 runs (78 atoms, 12 k-points, spin-polarised): 13 to 15 s each on 16 vCPUs (AMD EPYC).", "Drawing of randomly displaced supercells: 22 s on 4 vCPUs (Intel Xeon).", "r²SCAN+rVV10 single point, 74 runs (spin-polarised): from 80 s (312 atoms, 2 k-points) to 10 min (390 atoms, 2×2×2 k-mesh) on 16 vCPUs, summing to 4.1 h.", "PBEsol+U search for the lowest filling of the orbitals (78 atoms, 4 k-points, spin-polarised, light settings): 31 s on 16 vCPUs (AMD EPYC).", "PBEsol+U relaxation, 3 runs (78 atoms, spin-polarised): from 33 s (12 k-points, 2 steps) to 2.1 min (12 k-points, 25 steps) on 16 vCPUs (AMD EPYC), summing to 3.7 min.", "PBEsol+U single point with band energies, 2 runs (78 atoms, 48 k-points, spin-polarised): 72 s (bands at 41 k-points) and 1.9 min (bands at 76 k-points) on 16 vCPUs (AMD EPYC).", "PBEsol+U DFPT permittivity and Born charges with their ground state (78 atoms, 18 k-points, further k-points of its own for the field's response, spin-polarised): 13 min on 16 vCPUs (AMD EPYC).", "Together these used 72 vCPU-hours."]}}